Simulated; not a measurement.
{"formula": "Rb2(C6HO4Cl2)2(C6H2O4Cl2)·6H2O", "space_group": "P-1", "property": "self-trapping of a carrier as a small polaron", "of": {"carrier": "hole"}, "method": {"name": "r²SCAN+rVV10 supercell at one k-point, searched from several distortions in PBEsol, with the carrier's self-interaction avoided by taking its energy from an orbital of the distorted, neutral cell and its forces from a run with a twentieth of it, and corrected for the cell's size", "program": "VASP 6.6.1, with our DFT code for the permittivities, and pydefect 0.10.1 for the correction", "known_error": "In 34 cases in oxides and halides, of which only three were free holes, it agreed with measurement on whether a carrier traps itself."}, "notes": ["The remaining notes are on the crystal's structure and ground state.", "The gap in r²SCAN+rVV10 is typically 20 to 30% too narrow, by our tests."], "caution": "The crystal's structure or ground state is in some doubt; see the notes after the results.", "values": {"trapping_energy_eV": null}, "structure": {"cell": {"a": 9.085, "b": 9.1, "c": 9.418, "alpha": 93.26, "beta": 97.67, "gamma": 117.9}, "sites": [["Rb", "2i", 0.1701, 0.2611, 0.0512], ["H", "2i", -0.0067, 0.3363, 0.5475], ["H", "2i", 0.0455, 0.9397, 0.7001], ["H", "2i", 0.0871, 0.2219, 0.4119], ["H", "2i", 0.162, 0.4857, 0.5195], ["H", "2i", 0.144, 0.0445, 0.3989], ["H", "2i", 0.2314, 0.4001, 0.7164], ["H", "2i", 0.3674, 0.5553, 0.8281], ["H", "2i", 0.433, 0.3697, 0.804], ["C", "2i", 0.3122, 0.7909, 0.1621], ["C", "2i", 0.312, 0.9444, 0.1365], ["C", "2i", 0.3334, 0.9862, 0.4679], ["C", "2i", 0.3564, 0.8362, 0.4933], ["C", "2i", 0.3688, 0.9141, 0.8174], ["C", "2i", 0.3713, 0.0689, 0.804], ["C", "2i", 0.4578, 0.7773, 0.1804], ["C", "2i", 0.4743, 0.1406, 0.4757], ["C", "2i", 0.4843, 0.1021, 0.1468], ["O", "2i", 0.0765, 0.1343, 0.3374], ["O", "2i", 0.1125, 0.3716, 0.5447], ["O", "2i", 0.1769, 0.952, 0.4414], ["O", "2i", 0.1826, 0.9565, 0.1061], ["O", "2i", 0.2282, 0.6986, 0.4847], ["O", "2i", 0.2446, 0.0901, 0.7807], ["O", "2i", 0.3087, 0.432, 0.8102], ["O", "2i", 0.4521, 0.6328, 0.1877], ["O", "2i", 0.4818, 0.2336, 0.1216], ["Cl", "2i", 0.1192, 0.6162, 0.1529], ["Cl", "2i", 0.1755, 0.7351, 0.7981], ["Cl", "2i", 0.4555, 0.3169, 0.4522]], "relaxed_in": "r²SCAN+rVV10", "starting_structure": "a measured one from the Crystallography Open Database"}, "ground_state": {"method": "r²SCAN+rVV10", "program": "our DFT code", "energy_above_hull_meV_per_atom": 216, "magnetic_order": "none"}, "notes_on_the_results": {"notes": ["The supercell has 120 atoms, and its images lie 9.4 Å apart. In that cell, at one mean-value k-point, away from Γ, VASP relaxed eight starting distortions with PBEsol, and then with r²SCAN+rVV10 the three lowest that stayed localised. In r²SCAN+rVV10, at that k-point, the undistorted cell's highest filled orbital is 45% on C, 28% on O and 27% on Cl, counting only what lies within spheres about the atoms. The hole's level is the energy of the highest filled orbital of the distorted, neutral cell.", "Self-trapping energy: not settled, since not every starting structure's relaxation finished, and one that didn't might have led to the lowest state. Another starting structure left the hole on and around one C (one with 2 C and 1 Cl neighbours), where it gains 0.63 eV over a free one at the valence-band top, so by this method the trapping energy is at least that.", "In that state its level lies 1.20 eV above the valence-band top. These numbers, and the structure below, are only for information and may be wrong.", "12% of its orbital is on one C, with 25% in all on three more C and 22% in all on three Cl, up to 4.5 Å away. The first C's 2 bonds to C, of 1.41 Å, lengthen by 0.01 Å, and its bond to Cl, of 1.72 Å, shortens by 0.01 Å. Two other bonds of 1.45 Å, each between one H and one O, shorten by 0.28 Å. Farther out, two H at 3.95 to 5.19 Å move most, by 0.25 Å.", "These energies already include pydefect's correction for the cell's small size, mostly for the ions' polarisation beyond it. It lowers the hole's energy by 0.30 eV and deepens its level by 0.50 eV, but those parts depend on the supercell. The correction uses a high-frequency permittivity of 3.2 to 3.7 by axis, and a static permittivity of 5.1 to 8.7 by axis.", "The remaining notes are on the crystal's structure and ground state.", "Its volume ends 7% smaller than in the measured structure from which it began.", "The crystal's strongest bonds, judged by their lengths, formed layers before its relaxation, and now form a three-dimensional network."]}, "run_times": {"this_property": ["Our DFT code, r²SCAN single point, 2 runs (60 atoms): 12 s (18 k-points) and 28 s (60 k-points) on 16 vCPUs (AMD EPYC).", "Our DFT code, r²SCAN single point with band energies, 2 runs (60 atoms, 18 k-points): 18 s (bands at 22 k-points) and 38 s (bands at 96 k-points) on 16 vCPUs (AMD EPYC).", "Our DFT code, r²SCAN DFPT Γ-point phonons, permittivity and Born charges with their ground state (60 atoms, 48 k-points, further k-points of its own for the field's response): 13 min on 16 vCPUs (AMD EPYC).", "pydefect, finite-size charge corrections, 12 runs: 4 to 6 s each on 4 vCPUs (AMD EPYC), summing to 61 s."]}}